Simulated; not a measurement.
{"formula": "Rb6AuH2Cl3", "space_group": "C2/m", "property": "Mössbauer parameters", "of": {"nucleus": "197Au"}, "method": {"name": "r²SCAN+rVV10", "program": "dft", "known_error": "Those of linear gold(I) were 11 to 38% too small, and those of square-planar gold(III) up to 1.9 mm/s off, most of all where the measured one is near zero."}, "notes": ["Spin–orbit coupling is left out, which can move the gradients at and beside Au. In our tests it moved some heavy elements' by next to nothing, and Bi's in Bi₂Se₃ by over half.", "The line was fitted to shifts from −1.47 to +2.45 mm/s, so one outside that range may be further off.", "The remaining notes are on the crystal's structure and ground state.", "In our tests on compounds of Rh, Ir, Pd, Pt or Au with oxygen or a halogen, the gap in r²SCAN+rVV10 was typically 30 to 50% narrower than HSE06's, which may itself be too wide."], "structure": {"cell": {"a": 19.87, "b": 4.55, "c": 9.191, "beta": 103.46}, "sites": [["Rb", "4i", 0.1716, 0, 0.0988], ["Rb", "4i", 0.1712, 0, 0.5736], ["Rb", "4i", 0.4924, 0, 0.7355], ["Au", "2a", 0, 0, 0], ["H", "4i", 0.3294, 0, 0.6599], ["Cl", "2c", 0, 0, 0.5], ["Cl", "4i", 0.3372, 0, 0.1694]], "relaxed_in": "r²SCAN+rVV10", "starting_structure": "a calculated one from the Alexandria database"}, "values": {"sites": {"Au": {"isomer_shift_mm_per_s": null, "quadrupole_splitting_mm_per_s": 0.24, "Vzz_1e21_V_per_m2": 2.28, "asymmetry": 0.06, "Vzz_axis": "at 55° to its shortest bond (to Rb)"}}}, "ground_state": {"method": "r²SCAN+rVV10", "program": "dft", "energy_above_hull_meV_per_atom": 44, "magnetic_order": "none"}, "notes_on_the_results": {"notes": ["The parameters are for atoms at rest. Velocities are for the γ ray of 77.3 keV. The splitting has the sign of eQVzz, for the ground level's tabulated quadrupole moment Q of +547 mb (Stone, IAEA, INDC(NDS)-0833, 2021).", "At Au the isomer shift comes out as +9.38 mm/s.", "By Löwdin's projections in the DFT code, Au's d orbitals hold 9.96 electrons, and dxy + dx²−y² − (dxz + dyz)/2 − dz² is 0.00, with z along the axis of Vzz. These counts move charge from anions to cations, so they compare only between sites with like neighbours, and to about 0.03 electron. A positive imbalance makes Vzz more positive, but uneven p orbitals, which aren't counted, often outweigh it.", "The isomer shift is against a source in Pt, from the density at the nucleus by a straight line that is fitted to the measured shifts of 12 sites. It misses those by nearly a fifth of their range, so the shift isn't given as a value."]}, "run_times": {"this_property": ["r²SCAN+rVV10 single point with electric field gradients (12 atoms, 96 k-points): 39 s on 4 vCPUs (Intel Xeon).", "r²SCAN+rVV10 single point (12 atoms, 96 k-points): 16 s on 16 vCPUs (Intel Xeon).", "Together these used 6.9 vCPU-minutes."]}}